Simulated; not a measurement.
{"formula": "Ni5(TeO3)4Br2", "space_group": "C2/c", "property": "electric field gradients and quadrupole couplings", "method": {"name": "r²SCAN+U+rVV10 (U = 2.4 eV on Ni)", "program": "our DFT code", "known_error": "In our tests on 74 crystals, none a known magnet or with a U, 83 quadrupole couplings lay typically 10% from the measured ones, but small ones can be far off, and in four salts with nearly degenerate d orbitals Fe's Mössbauer splittings were mostly 1.6 to 3 times too large."}, "notes": ["The gradients are for atoms at rest. Vzz is the tensor's principal value of largest size. A coupling is the size of eQVzz/h, for the isotope's tabulated quadrupole moment Q (Stone, IAEA, INDC(NDS)-0833, 2021). A site's number counts its element's sites in the structure's order.", "Spin–orbit coupling is left out, which can move the gradients at and beside Te. In our tests it moved some heavy elements' by next to nothing, and Bi's in Bi₂Se₃ by over half.", "The gradients are those of the magnetic state, whose order, uneven filling of the orbitals or slight distortion can give a site a gradient or an asymmetry that the structure's symmetry forbids. Where it makes a site's atoms differ, the largest is given. An NQR line leaves out the hyperfine field of that order, which would split it.", "The remaining notes are on the crystal's structure and ground state.", "In our tests on oxides of divalent Mn or Ni, the gap in r²SCAN with a U was mostly too narrow, by up to 1.8 eV.", "r²SCAN+U+rVV10 can choose the wrong magnetic order, or give one to a crystal that really has none."], "caution": "Some of these results are doubtful; see the notes after them.", "values": {"sites": {"Ni1": {"Vzz_1e21_V_per_m2": 8.74, "asymmetry": 0.03, "isotope": "61Ni", "quadrupole_coupling_size_MHz": 34.2, "highest_NQR_line_MHz": 17.1}, "Ni2": {"Vzz_1e21_V_per_m2": -3.41, "asymmetry": 0.6, "isotope": "61Ni", "quadrupole_coupling_size_MHz": 13.4, "highest_NQR_line_MHz": 7.07}, "Ni3": {"Vzz_1e21_V_per_m2": 4.38, "asymmetry": 0.23, "isotope": "61Ni", "quadrupole_coupling_size_MHz": 17.2, "highest_NQR_line_MHz": 8.65}, "Te1": {"Vzz_1e21_V_per_m2": -48.3, "asymmetry": 0.22}, "Te2": {"Vzz_1e21_V_per_m2": -49.3, "asymmetry": 0.16}, "Br": {"Vzz_1e21_V_per_m2": -12.8, "asymmetry": 0.83, "Vzz_axis": "at 90° to its shortest bond (to Ni)", "isotope": "79Br", "quadrupole_coupling_size_MHz": 95.5, "highest_NQR_line_MHz": 52.9}, "O1": {"Vzz_1e21_V_per_m2": 9.74, "asymmetry": 0.19, "isotope": "17O", "quadrupole_coupling_size_MHz": 6.03, "highest_NQR_line_MHz": 1.79}, "O2": {"Vzz_1e21_V_per_m2": 8.25, "asymmetry": 0.21, "isotope": "17O", "quadrupole_coupling_size_MHz": 5.11, "highest_NQR_line_MHz": 1.52}, "O3": {"Vzz_1e21_V_per_m2": -11.9, "asymmetry": 0.95, "isotope": "17O", "quadrupole_coupling_size_MHz": 7.36, "highest_NQR_line_MHz": 1.96}, "O4": {"Vzz_1e21_V_per_m2": 10.4, "asymmetry": 0.15, "isotope": "17O", "quadrupole_coupling_size_MHz": 6.43, "highest_NQR_line_MHz": 1.92}, "O5": {"Vzz_1e21_V_per_m2": 10.5, "asymmetry": 0.3, "isotope": "17O", "quadrupole_coupling_size_MHz": 6.48, "highest_NQR_line_MHz": 1.91}, "O6": {"Vzz_1e21_V_per_m2": 11.2, "asymmetry": 0.35, "isotope": "17O", "quadrupole_coupling_size_MHz": 6.91, "highest_NQR_line_MHz": 2.02}}}, "structure": {"cell": {"a": 20.033, "b": 5.234, "c": 16.198, "beta": 124.44}, "sites": [["Ni", "4e", 0, 0.2455, 0.25], ["Ni", "8f", 0.0095, 0.2184, 0.6225], ["Ni", "8f", 0.0859, 0.2152, 0.4701], ["Te", "8f", 0.1225, 0.3182, 0.1361], ["Te", "8f", 0.1449, 0.2853, 0.8794], ["Br", "8f", 0.2382, 0.3002, 0.5994], ["O", "8f", 0.0398, 0.1681, 0.1443], ["O", "8f", 0.0631, 0.4958, 0.3687], ["O", "8f", 0.0686, 0.379, 0.5685], ["O", "8f", 0.0753, 0.007, 0.8538], ["O", "8f", 0.0914, 0.1454, 0.017], ["O", "8f", 0.113, 0.3362, 0.7495]], "relaxed_in": "r²SCAN+U+rVV10 (U = 2.4 eV on Ni)", "starting_structure": "a measured one from the Crystallography Open Database"}, "ground_state": {"method": "r²SCAN+U+rVV10", "program": "our DFT code", "energy_above_hull_meV_per_atom": 5, "magnetic_order": "antiferromagnetic"}, "notes_on_the_results": {"notes": ["By Löwdin's projections, Br's p orbital along the axis of Vzz holds 1.92 electrons, and the two across it 1.84 each on average. These counts move charge from anions to cations, so they compare only between sites with like neighbours, and to about 0.03 electron. In our tests an imbalance of under 0.2 electron followed the gradient poorly.", "The gradient at Ni1, Ni2 and Ni3 is less sure than the known error says. In our repeats of gradients over 0.3 × 10²¹ V/m² that passed our other checks, our DFT code's and VASP's sizes differed by over a quarter at 17 of 48 sites of Ni and 12 of 44 of Ir, against 4% of all others.", "Where the asymmetry is near 1, Vzz's sign and axis say little."]}, "run_times": {"this_property": ["Our DFT code, r²SCAN+U+rVV10 single point with electric field gradients (46 atoms, 81 k-points, spin-polarised): 7.3 min on 16 vCPUs (Intel Xeon).", "Our DFT code, r²SCAN+U+rVV10 single point (46 atoms, 81 k-points, spin-polarised): 11 min on 16 vCPUs (Intel Xeon).", "Together these used 4.9 vCPU-hours."]}}